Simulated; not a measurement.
{"formula": "Ir2TiAl", "space_group": "I4/mmm", "property": "shifts of the vibrations at Γ with pressure", "method": {"name": "harmonic modes at Γ, from force constants by perturbation theory in r²SCAN, in cells with 2% less and more volume, with the shape and atoms relaxed", "program": "The DFT code, with our own scripts for the modes and their slopes", "known_error": "In our only test on a metal, Sb, the slope was nearly twice the measured one, while in 14 insulators without moments, half of 62 measured slopes, all under 10 cm⁻¹ per GPa, were met within 0.4."}, "notes": ["A Grüneisen parameter is −d ln ν/d ln V, and a slope is that times the frequency over the bulk modulus, both at zero pressure and 0 K.", "In our tests, two codes' Grüneisen parameters differed by up to 0.15 for lines above 170 cm⁻¹, and mostly by up to 0.4 for those from 90 to 150, and none under 90 was compared. For a line near 90 cm⁻¹ that pressure softens fast, they were −5.9 and −4.4.", "In our tests on 20 non-magnetic metals in r²SCAN, 1.5 times the k-points along each axis changed the highest line's Grüneisen parameter by 3% or less in 18, and by 10 and 14% in the other two.", "The k-points can move a metal's low modes far: in our tests a denser mesh raised one by half in one metal, and made a large imaginary one real in another.", "The values leave out spin–orbit coupling."], "caution": "Some of these results are doubtful; see the notes after them.", "structure": {"cell": {"a": 4.109, "c": 6.745}, "sites": [["Ir", "4d", 0, 0.5, 0.25], ["Ti", "2a", 0, 0, 0], ["Al", "2b", 0, 0, 0.5]], "relaxed_in": "r²SCAN", "starting_structure": "a calculated one from the Open Quantum Materials Database"}, "values": {"highest_mode_slope_cm-1_per_GPa": 2.3, "highest_mode_gruneisen_parameter": 1.69, "least_gruneisen_parameter_of_modes_from_50_cm-1": 1.69, "modes": [{"frequency_cm-1": 126, "symmetry": "B1g", "allowed_in": "Raman", "gruneisen_parameter": 2.2, "slope_cm-1_per_GPa": 1.1, "kinetic_energy_and_motion": "Ir 100%"}, {"frequency_cm-1": 178, "symmetry": "Eg", "allowed_in": "Raman", "gruneisen_parameter": 2.04, "slope_cm-1_per_GPa": 1.4, "kinetic_energy_and_motion": "Ir 100%"}, {"frequency_cm-1": 217, "symmetry": "Eu", "allowed_in": "infrared", "gruneisen_parameter": 2.49, "slope_cm-1_per_GPa": 2.2, "kinetic_energy_and_motion": "Ti 57%, Al 26%, Ir 16%"}, {"frequency_cm-1": 224, "symmetry": "A2u", "allowed_in": "infrared", "gruneisen_parameter": 2.76, "slope_cm-1_per_GPa": 2.5, "kinetic_energy_and_motion": "Ti 89%"}, {"frequency_cm-1": 282, "symmetry": "A2u", "allowed_in": "infrared", "gruneisen_parameter": 2.36, "slope_cm-1_per_GPa": 2.6, "kinetic_energy_and_motion": "Al 94%"}, {"frequency_cm-1": 344, "symmetry": "Eu", "allowed_in": "infrared", "gruneisen_parameter": 1.69, "slope_cm-1_per_GPa": 2.3, "kinetic_energy_and_motion": "Al 68%, Ti 32%"}], "bulk_modulus_GPa": 251, "percent_change_of_axes_for_1_percent_of_volume": {"a": 0.33, "c": 0.35}}, "ground_state": {"method": "r²SCAN", "program": "dft", "energy_above_hull_meV_per_atom": 0, "magnetic_order": "none"}, "notes_on_the_results": {"notes": ["If it's really a metal, free electrons largely hide the infrared lines.", "A separate calculation of its harmonic spectrum, by frozen waves, found no imaginary mode at its own wavevectors."]}, "run_times": {"this_property": ["r²SCAN relaxation in a fixed cell, 5 runs (4 atoms, 3,888 k-points, 1 step): 3 to 10 s each on 16 vCPUs, summing to 27 s.", "r²SCAN DFPT Γ-point phonons with their ground state, 3 runs (4 atoms, 3,888 k-points): 96 s to 3.0 min each on 16 vCPUs, summing to 7.5 min.", "Together these used 2.1 vCPU-hours."]}}